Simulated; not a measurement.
{"formula": "CeY3Ru3", "space_group": "R3m", "property": "orbital make-up of the electronic states", "method": {"name": "r²SCAN, with Löwdin's projections of the states", "program": "our DFT code", "known_error": "In our tests on 61 crystals, our DFT code and VASP agreed within 0.05 eV on a centre and 1 point on a share nine times in ten, but another choice of orbitals often changes a share by 10 to 60% of itself, and typically moves a centre by 0.1 eV, or by 0.3 for an early metal's d and 0.7 for a metal's p."}, "notes": ["Our DFT code projects the states on free atoms' orbitals, made orthogonal by Löwdin's method, and our own script averages over energy, so counts and shares are approximate.", "A shell's centre is the mean energy of the middle 80% of its filled states, over all its element's atoms, and its marks are the means around their 10% and 90% points. Its count includes its share of the bonds, so a formally empty shell has one too.", "Energies are from the Fermi level, and states are counted down to −12 eV, or −17 for Ce 5d and Y 4d. A shell may have gaps between its marks, so its centre is a mean and needn't be a level. Weight in a distant band can pull a mark far out, and the centre too.", "Densities of states are of both spins, and are converged to about 5%, except beside narrow peaks and in dips. Those at the Fermi level are averaged over about 0.1 eV, so beside a steep edge they take in its tail.", "The rest of the states lies in shells that aren't named, such as most elements' outer s, or in no orbital, as between the atoms. Most metals' empty p shells aren't projected on, so their neighbours' counts and shares take in part of that weight.", "The d shells of Ce and Y are wide enough to take in part of the neighbours' states, so their weight in the filled states and at the Fermi level can be too high.", "These states are calculated without spin–orbit coupling, which would split Ce 4f.", "The remaining notes are on the crystal's structure and ground state.", "r²SCAN leaves the 4f electron of trivalent Ce at the Fermi level, which can make an insulator a metal. A partly filled 4f shell has several states in r²SCAN, and a calculation can end in one that is up to 0.1 eV per atom above the lowest."], "caution": "The crystal's structure or ground state is in some doubt; see the notes after the results.", "values": {"filled_shells": {"Ce 5d": {"electrons_per_atom": 2.7, "centre_eV": -2.5, "lower_mark_eV": -3.5, "upper_mark_eV": -0.7}, "Ce 4f": {"electrons_per_atom": 1.1, "centre_eV": -1.5, "lower_mark_eV": -2.5, "upper_mark_eV": -0.3}, "Y 4d": {"electrons_per_atom": 1.9, "centre_eV": -2.02, "lower_mark_eV": -3.3, "upper_mark_eV": -0.4}, "Ru 4d": {"electrons_per_atom": 7.4, "centre_eV": -2.12, "lower_mark_eV": -3.2, "upper_mark_eV": -1.0}}, "states_at_the_fermi_level_per_eV_per_atom": 0.52, "mean_states_per_eV_per_atom_in_ranges_from_the_fermi_level": {"−1.5 to 0 eV": 0.87, "−0.3 to 0 eV": 0.6, "0 to 0.3 eV": 0.42, "0 to 1.5 eV": 1.88}, "shares_at_the_fermi_level_percent": {"Y 4d": 36, "Ru 4d": 25, "Ce 4f": 10, "Ce 5d": 10, "the rest": 19}, "states_at_the_fermi_level_per_eV_per_atom_of_its_element": {"Ce 5d": 0.36, "Ce 4f": 0.37, "Y 4d": 0.43, "Ru 4d": 0.3}}, "structure": {"cell": {"a": 9.41, "c": 6}, "sites": [["Ce", "3a", 0, 0, 0], ["Y", "9b", 0.1369, 0.8631, 0.4617], ["Ru", "9b", 0.1552, 0.8448, 0.9464]], "relaxed_in": "r²SCAN", "starting_structure": "a calculated one from the Alexandria database"}, "ground_state": {"method": "r²SCAN", "program": "our DFT code", "energy_above_hull_meV_per_atom": 18, "magnetic_order": "none"}, "notes_on_the_results": {"notes": ["Within 1.5 eV of the Fermi level the density of states, per eV and atom and averaged over about 0.1 eV, is highest (3.67) at +0.95 eV. It stays above half of that from +0.63 to +1.38 eV. Within 1.5 eV of the Fermi level it is lowest (0.40) at +0.15 eV.", "The remaining notes are on the crystal's structure and ground state.", "Another structure of this formula, one built by analogy with a form of Y₃Ru₃Al, in space group Cmcm, lies 9 meV per atom below the crystal."]}, "run_times": {"this_property": ["Our DFT code, r²SCAN single point with density of states (7 atoms, 8×8×8 k-mesh, 14×14×14 k-mesh for the density of states): 44 s on 16 vCPUs (Intel Xeon)."]}}